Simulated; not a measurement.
{"formula": "CaFeSbO5", "space_group": "C2/c", "property": "effective masses", "method": {"name": "r²SCAN+U without spin–orbit coupling or phonons, as the bare bands' conductivity masses, averaged over each edge's carriers at 300 K", "program": "The DFT code and BoltzTraP2 26.3.1"}, "notes": ["A carrier's mass is the harmonic mean over directions.", "The distance to the next band is the least at one k-point, among the states within 0.1 eV of the edge.", "The moments are held in their order, which a real crystal may have lost at 300 K. Another order, even of nearly the same energy, can halve or double a heavy mass.", "These masses can depend strongly on the U, and with the same U two codes differed by a quarter in one of our tests. Real carriers in such a crystal may hop as small polarons, which are left out.", "The remaining notes are on the crystal's structure and ground state.", "In our tests on oxides, the gap in r²SCAN with a U missed measured ones by 0.5 eV on average, and was about as often too wide as too narrow.", "r²SCAN+U can choose the wrong magnetic order, or give one to a crystal that really has none."], "caution": "Some of these results are doubtful; see the notes after them.", "structure": {"cell": {"a": 6.744, "b": 9.213, "c": 7.348, "beta": 113.82}, "sites": [["Ca", "4e", 0, 0.3315, 0.25], ["Fe", "4e", 0, 0.6838, 0.25], ["Sb", "4a", 0, 0, 0], ["O", "4e", 0, 0.078, 0.25], ["O", "8f", 0.106, 0.1984, 0.6019], ["O", "8f", 0.1929, 0.4495, 0.9229]], "relaxed_in": "r²SCAN+U (U = 2.5 eV on Fe)", "starting_structure": "a calculated one from the Alexandria database"}, "values": {"electron_mass_mₑ": 2.7, "electron_masses_by_direction_mₑ": {"at 5° from c": 1.5, "at 5° from the normal to the bc plane": 2.9, "along b": 12}, "electron_density_of_states_mass_mₑ": 2.7, "effective_density_of_conduction_states_at_300_K_per_cm3": 1.1e+20, "distance_to_the_next_conduction_band_of_its_spin_eV": 0.12, "hole_mass_mₑ": 3.4, "hole_masses_by_direction_mₑ": {"at 19° from the normal to the ab plane": 1.7, "at 19° from a": 5.2, "along b": 10}, "hole_density_of_states_mass_mₑ": 3.6, "effective_density_of_valence_states_at_300_K_per_cm3": 1.7e+20, "distance_to_the_next_valence_band_of_its_spin_eV": 0.04}, "ground_state": {"method": "r²SCAN+U", "program": "dft", "energy_above_hull_meV_per_atom": 42, "magnetic_order": "antiferromagnetic"}, "notes_on_the_results": {"notes": ["The magnetic cell is twice as large as the crystal's primitive cell. That folds the bands, so the next band can be the same one, brought from another wavevector."], "on_the_method": {"known_error": "We have no test on magnets or on bands as narrow as its holes', whose masses depend strongly on the functional and the U, and whose real carriers often hop as small polarons."}}, "run_times": {"this_property": ["r²SCAN+U single point with band energies, 5 runs (32 atoms, 96 k-points, spin-polarised): from 41 s (bands at 50 k-points) to 2.4 min (bands at 320 k-points) on 16 vCPUs (AMD EPYC), summing to 9.2 min.", "BoltzTraP2, band interpolation and Boltzmann transport (32 atoms, 20 bands, 457 irreducible k-points): 7 s on 4 vCPUs (Intel Xeon).", "Together these used 2.5 vCPU-hours."]}}